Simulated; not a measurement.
{"formula": "Sr2Al6O11", "space_group": "Pnnm", "property": "lattice thermal conductivity", "of": {"temperature_K": 600}, "method": {"name": "the phonons' Boltzmann equation with three-phonon, four-phonon and isotope scattering, and wave-like tunnelling between branches, on forces from r²SCAN", "program": "The DFT code, phono3py 4.13 and FourPhonon 1.3, with our own scripts for the force constants", "known_error": "In our test of r²SCAN near 300 K on 7 crystals with such strongly damped phonons, it was typically a factor of 1.4 from the measured value, and mostly too low."}, "notes": ["The conductivity is a mean over directions, for the perfect lattice as it is at 0 K, whether or not that survives to this temperature.", "The force constants were fitted to the forces in 36 randomly displaced supercells, with Born charges found by perturbation theory with r²SCAN.", "The strongest bonds set the cubic forces' share, which says little of a loosely held atom.", "The carriers' medians are weighted by the heat that each mode carries, and that of the free path needn't be the product of the other two. These medians follow whichever modes still carry the heat, so more scattering can raise them.", "Branches are counted from the lowest at each wavevector.", "The phonons' mesh has 45 wavevectors, and a listed mode's share of the heat is that of all its equivalent wavevectors together. The modes nearest Γ also stand for the longer waves that the mesh misses, so their shares, and those of the lowest frequencies, depend on the mesh. The four-phonon rates are sampled at random, so the lifetime and share of a mode that is scattered mostly that way can be far off.", "Tunnelling between branches is in the conductivity, and is left out of the shares of the heat and of the medians.", "The grains' walls are taken to scatter every phonon. The values by axis within one grain have the bulk crystal's tunnelling.", "An element's sites are numbered in the order in which the structure lists them.", "Wavevectors q are in the reciprocal axes of the conventional cell.", "The remaining notes are on the crystal's structure and ground state.", "The gap in r²SCAN is typically 20 to 30% too narrow, by our tests."], "caution": "Some of these results are doubtful; see the notes after them.", "values": {"conductivity_W_per_m_K": 2.2, "conductivity_by_axis_W_per_m_K": {"a": 2.4, "b": 1.6, "c": 2.6}, "isotopically_pure_conductivity_W_per_m_K": 2.2, "conductivity_in_100_nm_grains_W_per_m_K": 2.1, "conductivity_by_axis_within_one_100_nm_grain_W_per_m_K": {"a": 2.4, "b": 1.5, "c": 2.5}, "frequency_below_which_heat_is_carried_in_100_nm_grains_cm-1": {"50%": 141, "90%": 550}, "percent_of_heat_by_the_lowest_three_branches_in_100_nm_grains": 36, "lattice_thermal_diffusivity_mm2_per_s": 0.7, "isochoric_heat_capacity_MJ_per_m3_K": 3.12, "heat_carriers": {"median_free_path_nm": 1.7, "median_speed_km_per_s": 2.4, "median_lifetime_ps": 0.92, "percent_of_heat_capacity_that_carries_half_the_heat": 1.8}, "frequency_below_which_heat_is_carried_cm-1": {"50%": 111, "90%": 545}, "percent_of_heat_by_frequency_cm-1": {"0 to 100": 48, "100 to 200": 12, "200 to 300": 9, "300 to 400": 11, "400 to 500": 7, "500 to 600": 5, "600 to 700": 4, "over 700": 4}, "percent_of_heat_by_branch": {"1": 12, "2": 16, "3": 11, "4": 3, "5": 2, "6": 0, "7 to 228": 56}, "modes_that_carry_the_most_heat": [{"branch": 3, "at": "q = (0, 1/3, 0)", "equivalent_wavevectors": 2, "frequency_cm-1": 34, "speed_km_per_s": 6.5, "lifetime_ps": 10, "percent_of_heat": 5.2}, {"branch": 2, "at": "q = (1/5, 1/3, 0)", "equivalent_wavevectors": 4, "frequency_cm-1": 58, "speed_km_per_s": 3.7, "lifetime_ps": 3.7, "percent_of_heat": 5.1}, {"branch": 2, "at": "q = (0, 1/3, 0)", "equivalent_wavevectors": 2, "frequency_cm-1": 22, "speed_km_per_s": 4.2, "lifetime_ps": 16, "percent_of_heat": 3.3}, {"branch": 2, "at": "q = (1/5, 0, 0)", "equivalent_wavevectors": 2, "frequency_cm-1": 59, "speed_km_per_s": 4.1, "lifetime_ps": 3.2, "percent_of_heat": 3.1}, {"branch": 1, "at": "q = (1/5, 0, 0)", "equivalent_wavevectors": 2, "frequency_cm-1": 56, "speed_km_per_s": 3.0, "lifetime_ps": 5.7, "percent_of_heat": 2.9}, {"branch": 1, "at": "q = (1/5, 1/3, 0)", "equivalent_wavevectors": 4, "frequency_cm-1": 57, "speed_km_per_s": 2.6, "lifetime_ps": 4.1, "percent_of_heat": 2.8}, {"branch": 1, "at": "q = (0, 1/3, 0)", "equivalent_wavevectors": 2, "frequency_cm-1": 18, "speed_km_per_s": 3.6, "lifetime_ps": 17, "percent_of_heat": 2.7}, {"branch": 3, "at": "q = (0, 1/3, 1/3)", "equivalent_wavevectors": 4, "frequency_cm-1": 62, "speed_km_per_s": 3.0, "lifetime_ps": 3.0, "percent_of_heat": 2.5}], "heat_capacity_weighted_anharmonic_linewidth_percent_of_frequency": 4.2, "cubic_forces_at_classical_thermal_displacements_percent_of_harmonic": 19, "four_phonon_percent_of_heat_carrying_phonons_scattering": 18, "tunnelling_percent_of_conductivity": 58}, "structure": {"cell": {"a": 4.883, "b": 21.936, "c": 8.404}, "sites": [["Sr", "4g", 0.0392, 0.1545, 0], ["Sr", "4g", 0.3818, 0.6386, 0], ["Al", "2a", 0, 0, 0], ["Al", "2c", 0, 0.5, 0], ["Al", "4e", 0, 0, 0.3331], ["Al", "8h", 0.0085, 0.4256, 0.321], ["Al", "8h", 0.1191, 0.286, 0.2054], ["O", "4g", 0.062, 0.2966, 0], ["O", "4g", 0.3294, 0.4551, 0], ["O", "4g", 0.3267, 0.0558, 0], ["O", "8h", 0.0033, 0.6537, 0.3187], ["O", "8h", 0.0246, 0.7843, 0.2629], ["O", "8h", 0.1504, 0.9513, 0.163], ["O", "8h", 0.1773, 0.5482, 0.1583]], "relaxed_in": "r²SCAN", "starting_structure": "a measured one from the Crystallography Open Database"}, "ground_state": {"method": "r²SCAN", "program": "dft", "energy_above_hull_meV_per_atom": 0, "magnetic_order": "none"}, "notes_on_the_results": {"notes": ["The conductivity would be 11% higher without four-phonon scattering, and unchanged in the relaxation-time approximation.", "Tunnelling isn't calculated again for the mean values without four-phonon scattering, with one isotope of each element and in grains, but is held at 1.3 W/(m K).", "By the fitted force constants, the lowest optical mode at Γ is 51 cm⁻¹, moving the atoms mostly along c, with 72% of its kinetic energy on Sr (48% on Sr2 and 25% on Sr1), 15% on O and 12% on Al (10% on Al5); and the lowest mode of the waves that double the cell, at q = (0, 1/2, 0), is 27 cm⁻¹, moving the atoms mostly along c, with 38% of its kinetic energy on Sr (21% on Sr2 and 17% on Sr1), 33% on O and 29% on Al. Under 40 cm⁻¹ the fit can be off by tens of cm⁻¹, and can hide a weak instability.", "At 600 K its phonons are strongly damped. Heat then also shifts their frequencies, which is left out, and can change the value by a third or more.", "A separate calculation of its harmonic spectrum, by frozen waves, found no imaginary mode at its own wavevectors."]}, "run_times": {"this_property": ["Drawing of randomly displaced supercells: 8 s on 4 vCPUs (AMD EPYC).", "r²SCAN single point, 40 runs: from 23 s (228 atoms, 2 k-points) to 84 s (304 atoms, 2 k-points) on 16 vCPUs (AMD EPYC), summing to 33 min.", "r²SCAN DFPT permittivity and Born charges with their ground state (76 atoms, 12 k-points, further k-points of its own for the field's response): 82 s on 16 vCPUs (AMD EPYC).", "phono3py and FourPhonon, phonon Boltzmann transport with three-phonon scattering and randomly sampled four-phonon processes, after a fit of force constants to given forces (76 atoms, 45 three-phonon q-points): 22 min on 16 vCPUs (Intel Xeon).", "Together these used 15 vCPU-hours."]}}